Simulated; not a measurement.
{"formula": "Ba3NiTa2O9", "space_group": "P-3m1", "property": "relaxed structure and ground state", "method": {"name": "RPBE", "program": "dft", "in_general": "The crystal is relaxed with density functional theory in a plane-wave PAW code, using RPBE, a GGA functional, with spin. DFT starts from a learned potential's guess (PET-MAD or PET-OMat) where that lies near the starting structure, and from the starting structure too where the guess goes far. A few collinear magnetic orders are tried wherever a moment survives, and the relaxation keeps the starting symmetry unless such an order lowers it. All this is at 0 K, for perfectly ordered crystals, without zero-point energy, spin–orbit coupling, a Hubbard U or long-range dispersion forces."}, "values": {"volume_Å3_per_atom": 14.27, "density_g_per_cm3": 7.58, "formation_energy_eV_per_atom": -2.539, "band_gap_eV": 1.68, "least_direct_gap_eV": 1.68, "magnetic_order": "antiferromagnetic", "net_spin_moment_μB_per_formula_unit": 0.0, "largest_atomic_spin_moment_μB": 1.62}, "structure": {"cell": {"a": 5.857, "c": 7.206}, "sites": [["Ba", "1a", 0, 0, 0], ["Ba", "2d", "1/3", "2/3", 0.338], ["Ni", "1b", 0, 0, 0.5], ["Ta", "2d", "1/3", "2/3", 0.8235], ["O", "3e", 0.5, 0, 0], ["O", "6i", 0.1722, 0.8278, 0.6762]], "relaxed_in": "RPBE", "starting_structure": "a measured one from the Crystallography Open Database", "before_relaxation": {"space_group": "P-3m1", "cell": {"a": 5.755, "c": 7.075}, "sites": [["Ba", "1a", 0, 0, 0], ["Ba", "2d", "1/3", "2/3", 0.3365], ["Ni", "1b", 0, 0, 0.5], ["Ta", "2d", "1/3", "2/3", 0.8226], ["O", "3e", 0.5, 0, 0], ["O", "6i", 0.1695, 0.8305, 0.6743]]}}, "measured": ["Measured at an unlisted temperature: a = 5.755 Å and c = 7.075 Å (Lufaso, Chemistry of Materials, 2004; COD 4000402). The relaxed volume is 5.5% larger. In the measured cell, the relaxed fractional coordinates put every atom within 0.03 Å of its measured place."], "notes_on_the_results": {"notes": ["Relaxed Ba₃NiTa₂O₉: space group P-3m1, 15 atoms in the primitive cell, 14.27 Å³ per atom, 7.58 g/cm³", "Neighbours: Ba1 has 12 O (6 at 2.92 and 6 at 2.93 Å) [BaO₁₂ cuboctahedron]. Ba2 has 12 O (9 at 2.93 and 3 at 2.96 Å) [BaO₁₂ cuboctahedron]. Ni has 6 O at 2.16 Å [NiO₆ octahedron]. Ta has 6 O (3 at 1.95 and 3 at 2.12 Å) [TaO₆ octahedron]. O1 has 2 Ta at 2.12 Å (180° apart) and 4 Ba (2 at 2.93 and 2 at 2.96 Å). O2 has 1 Ta at 1.95 Å, 1 Ni at 2.16 Å (Ta–O–Ni 177°) and 4 Ba (1 at 2.92 and 3 at 2.93 Å). The shortest Ba–Ta distance is 3.50 Å and Ba–Ni 3.58 Å.", "Formation energy: −2.539 eV per atom, from bcc Ba (space group Im-3m), ferromagnetic fcc Ni (space group Fm-3m), bcc Ta (space group Im-3m) and O₂ molecules.", "Magnetism: antiferromagnetic, with no net moment. Spins are opposed in 2/3 of the Ni–Ni pairs at 5.86 Å and in none at 7.21 Å. The spins form alternating (100) layers, 5.1 Å apart. The moments within atomic spheres, whose radii are about 0.4 of each atom's shortest bond and so grow with it, are Ni ±1.62, O2 ±0.05 μB.", "This is the lowest state found from five collinear starts. On the structure relaxed from parallel spins, rougher runs with fewer k-points give the states these energies in meV per Ni, by the share of Ni–Ni pairs that are opposed: this order (2/3 at 5.86 Å and none at 7.21 Å), −4.3; none at 5.86 Å and all at 7.21 Å, −2.2; 2/3 at 5.86 Å and all at 7.21 Å, −1.6; parallel, 0. With the full k-points, and relaxed only where that promised a gain, this state lies 2.3 meV per Ni below parallel spins. This order promised next to none, so its structure is the one to which the parallel start relaxed. The list leaves out the state without moments, which lies at +1086.", "Band gap (RPBE): 1.68 eV, direct. That is in the zone of the magnetic cell, which is twice as large as the crystal's primitive cell and folds its bands."]}, "run_times": {"this_calculation": ["RPBE single point, 8 runs: from 4 s (15 atoms, 36 k-points, light settings) to 25 s (30 atoms, 18 k-points, spin-polarised, light settings) on 4 vCPUs, summing to 94 s.", "RPBE single point (30 atoms, 120 k-points, spin-polarised): 16 s on 16 vCPUs (AMD EPYC).", "RPBE relaxation (15 atoms, 4×4×4 k-mesh, spin-polarised, 7 steps): 41 s on 4 vCPUs (Intel Xeon).", "RPBE single point (30 atoms, 90 k-points, spin-polarised): 3.0 min on 16 vCPUs (AMD EPYC).", "RPBE single point with band energies, 2 runs (30 atoms, 120 k-points, spin-polarised): 28 s (bands at 42 k-points) and 59 s (bands at 74 k-points) on 16 vCPUs.", "Together these used 84 vCPU-minutes."]}}